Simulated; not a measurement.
{"formula": "Y4Zr3O12", "space_group": "P-1", "property": "point defect", "of": {"defect": "Hf on Y's site", "site": ["Y", "2i", 0.3871, 0.6996, 0.8659]}, "method": {"name": "r²SCAN supercell at one k-point, searched from several starting structures in PBEsol, relaxed in VASP, given its energies by single points in our DFT code, corrected for its size, and set against HSE06's band edges", "program": "VASP 6.6.1 for the supercells' structures, with our DFT code for their energies, our DFT code for the band edges and the permittivity, and pydefect 0.10.1 for the correction", "known_error": "Twenty donors' levels were 0.15 eV from measured ones on average, but the seven deeper than 0.1 eV were 0.4 off and the worst 1.4; formation energies were 0.5 eV off for Schottky and Frenkel pairs, nearly all in halides, and a like calculation of neutral oxygen vacancies was 0.8 eV off. All those tests but the oxygen vacancies' had VASP's energies for the supercells, and not our DFT code's. The cells weren't relaxed again in our DFT code, which would usually change the energies only slightly."}, "notes": ["Where Hf has a partly filled d or f shell, its levels are less sure, since r²SCAN misplaces such a shell.", "Each charge's spin was chosen at a k-point that splits degenerate levels, and in PBEsol unless another came close there, so a higher one may be the true one. Only the nearest neighbours are listed, so longer bonds may be left out. HSE06 often makes so wide a gap too narrow, by a few tenths of an eV or, in the widest, by over 2 eV, so levels may lie further from one edge or both than is given, and one just inside the true gap may be missed. The edges' error also passes into the formation energies of charged states, and of those with a shallow or localised carrier.", "Spin–orbit coupling is left out, though it is strong in the 5d shell of Hf, so any level or spin that involves that shell is less sure.", "The remaining notes are on the crystal's structure and ground state.", "The gap in r²SCAN is typically 20 to 30% too narrow, by our tests."], "caution": "Some of these results are doubtful; see the notes after them.", "structure": {"cell": {"a": 6.318, "b": 6.37, "c": 6.552, "alpha": 99.88, "beta": 98.48, "gamma": 99.61}, "sites": [["Y", "2i", 0.3027, 0.1345, 0.6097], ["Y", "2i", 0.3871, 0.6996, 0.8659], ["Zr", "1a", 0, 0, 0], ["Zr", "2i", 0.1518, 0.6025, 0.3301], ["O", "2i", 0.0224, 0.6788, 0.8823], ["O", "2i", 0.0787, 0.9126, 0.3046], ["O", "2i", 0.1716, 0.4303, 0.5746], ["O", "2i", 0.3138, 0.0662, 0.9406], ["O", "2i", 0.4114, 0.8115, 0.5657], ["O", "2i", 0.4137, 0.5837, 0.1795]], "relaxed_in": "r²SCAN", "starting_structure": "a calculated one from the Materials Project"}, "values": {"host_band_gap_eV": 5.83, "stable_charges": [1], "further_charges_may_be_stable": true, "transition_levels": [], "formation_energy_with_fermi_level_at_valence_band_top_eV": {"+1": -4.17}, "formation_energy_with_fermi_level_in_mid_gap_eV": -1.26, "growth_for_these_energies": {"favours_the_defect": "most", "chemical_potentials_from_elements_at_0_K_eV": {"Hf": -0.51, "Y": -1.53}, "in_equilibrium_with": ["solid Y₂Zr₄O₁₁ from our own calculations", "solid ZrO (structure by analogy)", "solid Y₄Hf₃O₁₂ from our own calculations"]}}, "ground_state": {"method": "r²SCAN", "program": "our DFT code", "energy_above_hull_meV_per_atom": 0, "magnetic_order": "none"}, "notes_on_the_results": {"notes": ["Charges from +1 to −3 were calculated, in a supercell of 76 atoms whose images lie 9.7 Å apart. There, at one mean-value k-point, away from Γ, VASP relaxed 19 defect structures with PBEsol, and then, with r²SCAN, the best at each charge that the defect held. A relaxation stops, often at its first step in the second functional, once it is predicted to gain under 4 meV more in the first or 8 meV in the second, and that gain is counted. One that runs out of steps may have up to 50 meV left. The size correction (after Kumagai and Oba) uses a static permittivity of 17 to 22 by axis. Of two sites it is on the one that is lowest at a charge of +1, by 0.05 eV in PBEsol. Its other charges were started only there, and on another site its levels may differ.", "Aligned by the mean electrostatic potential, HSE06's valence-band top lies 0.75 eV below r²SCAN's, and its conduction-band bottom 0.37 eV above r²SCAN's, whose gap is 4.70 eV with the supercell's settings. Unless it is said below, a deep level stays put while those edges move, so its depth changes by that edge's shift.", "The formation energies and levels are from single points in our DFT code with r²SCAN, at the same k-point, on the structures that VASP relaxed: the perfect cell's and the defect's at charges of +1, 0, −1, −2 and −3, and also as the trapped electron distorts it. The elements' energies are our DFT code's too, as the chemical potentials are. The structures, the spins, the orbitals that decide which states count and the relaxation that follows a capture are VASP's. So are r²SCAN's own gap and band edges above.", "At a charge of +1, it has 7 O at 2.08 to 2.29 Å, where Y had 7 O at 2.22 to 2.44 Å. At a charge of −1, it has 7 O at 2.06 to 2.29 Å, where Y had 7 O at 2.22 to 2.44 Å. At a charge of −2, with one unpaired electron and 32% of the atoms' spin on one Zr, it has 7 O at 2.06 to 2.30 Å, where Y had 7 O at 2.22 to 2.44 Å. At a charge of −3, it has 7 O at 2.06 to 2.30 Å, where Y had 7 O at 2.22 to 2.44 Å.", "The following capture's numbers are only for information, and aren't settled, since the energy of one of its two charges isn't. At a charge of −1 the defect can capture a hole from the valence-band top, which frees 4.97 eV. The atoms then move, by 3.2 amu^½ Å in mass-weighted distance, and give 1.12 eV to phonons, so the emission peaks at 3.85 eV. Of that relaxation, 0.28 eV is the correction for the cell's size, mostly for the ions' polarisation beyond it. The motion and its forces are only those within the cell. By the forces that set off that motion, the phonons' mean energy is 50 meV, and so the Huang–Rhys factor is 22. That makes the band 0.56 eV wide at half its height in the cold, and 0.65 eV at 300 K. The two states' parabolas cross 3.3 eV up, which is the classical barrier to capture without light. Any error in HSE06's gap passes into these energies. This capture is at the level (0/−1), 4.97 eV above the valence-band top and 0.86 eV below the conduction-band bottom. That isn't among the levels above, since the state at a charge of 0 misses being stable by 0.13 eV where it comes nearest. In that state, with one unpaired electron and 60% of the atoms' spin on two Zr, it has 7 O at 2.07 to 2.29 Å, where Y had 7 O at 2.22 to 2.44 Å.", "At a charge of −1, but for the move of the conduction-band bottom to HSE06's, electrons are bound hardly more deeply than in the perfect crystal, if at all, and may lie on the host. So that charge isn't counted. Whether a charge more negative than +1 is stable isn't known, since that turns on an energy that this method can't give.", "These numbers aren't settled, and are only for information. With the Fermi level at the valence-band top, the formation energy came out at 1.06 eV at a charge of 0, 6.03 eV at −1, 11.36 eV at −2 and 16.77 eV at −3. Counted from the valence-band top, the runs put the level (+1/−1) at 5.10 eV, the level (−1/−2) at 5.33 eV and the level (−2/−3) at 5.41 eV.", "O₂ is taken as no richer than at 1000 K and 1 bar, and all else is at 0 K. With the Fermi level less than 4.17 eV above the valence-band top its energy is below zero, so it would form until it had pushed the Fermi level back."]}, "run_times": {"this_property": ["Our DFT code, r²SCAN single point, 8 runs: from 14 s (19 atoms, 48 k-points) to 60 s (76 atoms, 1 k-point, spin-polarised) on 4 vCPUs (Intel Xeon), summing to 4.7 min.", "Our DFT code, HSE06 single point with band energies (19 atoms, 3×3×3 k-mesh, bands at 8 k-points): 1.9 min on 16 vCPUs (Intel Xeon).", "Our DFT code, r²SCAN single point with band energies, 2 runs (19 atoms, 100 k-points): 33 s (bands at 4 k-points) and 33 s (bands at 14 k-points) on 4 vCPUs (Intel Xeon).", "Our DFT code, r²SCAN DFPT Γ-point phonons, permittivity and Born charges with their ground state (19 atoms, 48 k-points, further k-points of its own for the field's response): 32 s on 16 vCPUs (AMD EPYC).", "pydefect, finite-size charge corrections, 30 runs: 2 to 3 s each on 4 vCPUs, summing to 68 s.", "Its runs, timed or not, include those on the perfect crystal, and any on an element, but not those behind its hull of competing phases."]}}